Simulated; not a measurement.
{"formula": "Cs4PuBr6", "space_group": "Cmce", "property": "orbital make-up of the electronic states", "method": {"name": "r²SCAN+U (U = 1 eV on Pu), with Löwdin's projections of the states", "program": "dft", "known_error": "We haven't tested it with a U on an f shell, and without a U another choice of orbitals often changes a share by 10 to 60% of itself, and typically moves a centre by 0.1 eV, or by 0.3 for an early metal's d and 0.7 for a metal's p."}, "notes": ["The DFT code projects the states on free atoms' orbitals, made orthogonal by Löwdin's method, and our own script averages over energy, so counts and shares are approximate.", "A shell's centre is the mean energy of the middle 80% of its filled states, over all its element's atoms, and its marks are the means around their 10% and 90% points. Its count includes its share of the bonds, so a formally empty shell has one too.", "Energies are from the valence-band top, and states are counted down to −12 eV, or −17 for Cs 5p, Pu 6d and Br 4p. A shell may have gaps between its marks, so its centre is a mean and needn't be a level. Weight in a distant band can pull a mark far out, and the centre too.", "The U lowers the filled states of the shell that it acts on and raises the empty ones, so these figures depend on its size.", "In reality the 5f states of Pu are much changed by spin–orbit coupling and by correlation, which are left out, so their figures are only a rough guide.", "The shares of the highest filled and the lowest empty state are means over any states that are degenerate with them. Those within 0.3 eV can differ, since a flatter band nearby can outweigh that state.", "The empty d shell of Cs isn't projected on, so the other atoms' shares take in part of that weight.", "The d shell of Pu is wide enough to take in part of the neighbours' states, so its weight in the filled states can be too high.", "These states are calculated without spin–orbit coupling, which would split Br 4p and Cs 5p.", "The remaining notes are on the crystal's structure and ground state.", "In our tests, r²SCAN+U put plutonium's dihalides, Pu₂Cl₅ and Pu₂Br₅ 40 to 110 meV per atom below mixtures of the metal and the trihalide. That is doubtful, since a study of the phase diagram of Pu and PuCl₃ found no lower chloride (Los Alamos report LADC-5728).", "The ground state's two gaps alone don't show whether spin–orbit coupling has inverted the bands.", "With spin–orbit coupling a gap in r²SCAN+U is usually too narrow, unless the bands are inverted, so it needn't be nearer the real one than the gap without.", "r²SCAN+U can choose the wrong magnetic order, or give one to a crystal that really has none."], "caution": "Some of these results are doubtful; see the notes after them.", "values": {"filled_shells": {"Cs 5p": {"electrons_per_atom": 6.0, "centre_eV": -10.74, "lower_mark_eV": -10.9, "upper_mark_eV": -10.6}, "Pu 6d": {"electrons_per_atom": 1.3, "centre_eV": null, "lower_mark_eV": null, "upper_mark_eV": -4.8}, "Pu 5f": {"electrons_per_atom": 6.0, "centre_eV": -0.33, "lower_mark_eV": -1.0, "upper_mark_eV": 0.0}, "Br 4p": {"electrons_per_atom": 5.6, "centre_eV": -4.84, "lower_mark_eV": -5.4, "upper_mark_eV": -4.4}}, "shares_within_0.3_eV_of_the_valence_band_top_percent": {"Pu 5f": 97, "Br 4p": 1, "the rest": 1}, "shares_within_0.3_eV_of_the_conduction_band_bottom_percent": {"Pu 6d": 2, "Br 4p": 2, "the rest": 95}, "shares_of_the_highest_filled_state_percent": {"Pu 5f": 96, "Br 4p": 3, "the rest": 1}, "shares_of_the_lowest_empty_state_percent": {"Pu 6d": 2, "the rest": 98}, "other_spins_edge_below_the_valence_band_top_eV": 4.26, "other_spins_edge_above_the_conduction_band_bottom_eV": 0.12, "top_and_bottom_have_opposite_spins": false}, "structure": {"cell": {"a": 14.474, "b": 13.368, "c": 9.982}, "sites": [["Cs", "8e", 0.25, 0.1086, 0.25], ["Cs", "8f", 0, 0.1817, 0.6181], ["Pu", "4a", 0, 0, 0], ["Br", "8f", 0, 0.0782, 0.2863], ["Br", "16g", 0.1503, 0.1452, 0.9148]], "relaxed_in": "r²SCAN+U (U = 1 eV on Pu)", "starting_structure": "a calculated one from the Alexandria database"}, "ground_state": {"method": "r²SCAN+U", "program": "dft", "energy_above_hull_meV_per_atom": 0, "magnetic_order": "ferromagnetic", "kind_of_order_is_decided_in_this_method": false}, "notes_on_the_results": {"notes": ["Part of Pu 6d lies far down, among the s bands, which pull its lower mark down to −16.9 eV, and can pull its centre too, which comes out at −6.66 eV, so neither is given as a value.", "The highest energy at which Cs 5p holds most of the states is −10.62 eV, and the next band begins 4.65 eV above that.", "The rest of the states lies in shells that aren't named, such as most elements' outer s, or in no orbital, as between the atoms. At the conduction-band bottom it is so large that the named shells are a poor description. Most metals' empty p shells aren't projected on, so their neighbours' counts and shares take in part of that weight.", "The remaining notes are on the crystal's structure and ground state.", "The crystal's relaxation moved far from the starting structure.", "The crystal's relaxation began in space group P4/mnc with 22 atoms in the primitive cell, and didn't keep that symmetry.", "The lowest calculated mixture of competing phases rests on the fitted energy of Pu, with which that metal's compounds can be off by 1 eV for each of its atoms. Alloys and other metal-rich compounds of Pu are left out in r²SCAN+U, and one of them might lower the mixture.", "The ground state's moments on plutonium are the spins alone, without the orbital moments that spin–orbit coupling brings. The real moments on plutonium, and their order, may be quite different, or they may vanish.", "The magnetic order is undecided, since the lowest states are too close to rank with confidence. The spins lie 8.3 Å or more apart and hardly couple, so they would be paramagnetic at all but the lowest temperatures.", "The gap depends on the order: in r²SCAN+U and on the same k-points, another state, with opposed spins and no net moment, has a gap that is 0.06 eV wider.", "The electrons with a U may settle in several states, and this is the lowest that a search found in this cell. An order of f orbitals can distort a crystal far more here than it really does."]}, "run_times": {"this_property": ["r²SCAN+U single point with density of states (22 atoms, 3×3×3 k-mesh, 6×6×6 k-mesh for the density of states, spin-polarised): 4.5 min on 16 vCPUs (Intel Xeon)."]}}